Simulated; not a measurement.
{"formula": "Cu2FeO2(BO3)", "space_group": "P2_1/c", "property": "Bader charges", "method": {"name": "r²SCAN+U (U = 3 eV on Cu and 2.5 eV on Fe), with Bader's analysis of the density", "program": "our DFT code", "known_error": "In our tests on over 100 crystals, our DFT code's and VASP's mean charges of an element differed by 0.01 e in the median, and by about 0.3 e at most, in perchlorates, where our DFT code's match a calculation with all the electrons."}, "notes": ["Sites are numbered by element in the order of the structure's list, and are given only where an element's atoms differ by 0.05 e or more.", "A Bader charge is not an oxidation state: in a salt it's usually smaller, and in an alloy it also counts how the atoms share the space.", "Our own script averages the atoms' charges, and gives any maximum of the density on a bond between two like atoms of a non-metal or metalloid to those atoms.", "The remaining notes are on the crystal's structure and ground state.", "A non-collinear magnetic order, of which none was calculated, may be lower.", "In our tests on ten oxides and oxychlorides of divalent Cu, the gap in r²SCAN with a U missed measured ones by 0.4 eV on average, and was from 1.0 too narrow to 0.4 too wide.", "r²SCAN+U can choose the wrong magnetic order, or give one to a crystal that really has none.", "Where Cu is beyond divalent, the gap and the moments can be false: r²SCAN with a U gave both to LaCuO₃, whose films are paramagnetic metals (Wang et al., arXiv:2504.07369, 2025)."], "caution": "The crystal's structure or ground state is in some doubt; see the notes after the results.", "structure": {"cell": {"a": 3.084, "b": 12.074, "c": 9.545, "beta": 96.68}, "sites": [["Cu", "2a", 0, 0, 0], ["Cu", "2d", 0.5, 0, 0.5], ["Cu", "4e", 0.0622, 0.2211, 0.4879], ["Fe", "4e", 0.43, 0.6193, 0.2681], ["B", "4e", 0.4527, 0.6326, 0.7365], ["O", "4e", 0.0201, 0.1458, 0.097], ["O", "4e", 0.1077, 0.0882, 0.3691], ["O", "4e", 0.3671, 0.7325, 0.6712], ["O", "4e", 0.4599, 0.5377, 0.6572], ["O", "4e", 0.4629, 0.1304, 0.6194]], "relaxed_in": "r²SCAN+U (U = 3 eV on Cu and 2.5 eV on Fe)", "starting_structure": "a calculated one from the Materials Project"}, "values": {"mean_charges_e": {"Cu": 1.23, "Fe": 1.95, "B": 2.41, "O": -1.37}, "charges_of_unlike_sites_e": {"O1": -1.22, "O2": -1.22, "O3": -1.47, "O4": -1.47, "O5": -1.44}, "mean_basin_volumes_Å3": {"Cu": 9.4, "Fe": 7.6, "B": 1.5, "O": 12.1}}, "ground_state": {"method": "r²SCAN+U", "program": "our DFT code", "energy_above_hull_meV_per_atom": 19, "magnetic_order": "antiferromagnetic"}, "notes_on_the_results": {"notes": ["The remaining notes are on the crystal's structure and ground state.", "In its magnetic order, a distortion shifts atoms by up to 0.02 Å, which is averaged out in the structure that is given."]}, "run_times": {"this_property": ["Our DFT code, r²SCAN+U single point with Bader charges (72 atoms, 60 k-points, spin-polarised): 11 min on 16 vCPUs (AMD EPYC)."]}}